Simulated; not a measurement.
{"formula": "BaSeF6", "space_group": "R-3m", "property": "Bader charges", "method": {"name": "r²SCAN, with Bader's analysis of the density", "program": "our DFT code", "known_error": "In our tests on over 100 crystals, our DFT code's and VASP's mean charges of an element differed by 0.01 e in the median, and by about 0.3 e at most, in perchlorates, where our DFT code's match a calculation with all the electrons."}, "notes": ["A Bader charge is not an oxidation state: in a salt it's usually smaller, and in an alloy it also counts how the atoms share the space.", "Our own script averages the atoms' charges, and gives any maximum of the density on a bond between two like atoms of a non-metal or metalloid to those atoms.", "The remaining notes are on the crystal's structure and ground state.", "The gap of a halide in r²SCAN is typically 25 to 35% too narrow, by our tests."], "structure": {"cell": {"a": 7.506, "c": 7.316}, "sites": [["Ba", "3a", 0, 0, 0], ["Se", "3b", 0, 0, 0.5], ["F", "18h", 0.1176, 0.8824, 0.6639]], "relaxed_in": "r²SCAN", "starting_structure": "a calculated one from the Alexandria database"}, "values": {"mean_charges_e": {"Ba": 1.79, "Se": 2.34, "F": -0.69}, "mean_basin_volumes_Å3": {"Ba": 23.3, "Se": 9.5, "F": 14.4}}, "ground_state": {"method": "r²SCAN", "program": "our DFT code", "energy_above_hull_meV_per_atom": 44, "magnetic_order": "none"}, "run_times": {"this_property": ["Our DFT code, r²SCAN single point with Bader charges (8 atoms, 320 k-points): 8 s on 4 vCPUs (AMD EPYC)."]}}